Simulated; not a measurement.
{"series": "Na through monolayer h-BN with a single B vacancy, under biaxial tension", "what_changes": "the strain", "about": "These values are gathered from the members' own records, and the series may have further members that aren't given here. A pair of members is compared in the methods that have both. The methods disagree on it if two put it in opposite orders, each by more than any stated margin, and it's otherwise too close to tell if one is within that margin. Signs are counted likewise. A percentage is null where the mean size is within the margin. Agreement between methods doesn't show that they're right.", "quantities": [{"quantity": "the barrier for one neutral atom to pass through, from where it lands on the upper face (0 where it falls into the opening; a low one can hide a deep trap, as it leaves out the energy to get away), in eV", "methods_and_checks": ["Plane-wave PAW DFT in our DFT code, on a neutral, free-standing sheet. r²SCAN+rVV10 (in TaS₂ and NbS₂, rev-vdW-DF2) relaxed the minima and paths, which the learned potential PET-MAD-S 1.6 proposed, and the other functionals are single points at its structures. The barriers are unchecked, as we found no measured one for a metal's passage through a known opening. Against related measurements, mostly on supported sheets or bulk crystals, r²SCAN+rVV10 missed two of our marks. Taking a top under the free atom's energy plus 0.3 eV as passable, it gave 4 of 5 reported outcomes (3 of them inferred with DFT's help), but not the only one that was blocked, Au at bilayer silica. For K on graphene it gave a binding 46% (0.46 eV) stronger, and a height just over 7% lower, than those on graphite, against marks of 25% and 7%. It met our marks on 6 bond lengths in graphene's holes (1.2% off on average; 4 are EXAFS fits of N-doped carbon powders) and on adatoms' sites and magnetism (5 of 6 right, but not Co's site). The search can miss a lower path or minimum. A second one, with other random starts and twice the effort, moved 5 of 58 random cases' barriers by over 0.1 eV: one down by 0.4 eV (53%), and four up by 8 to 14%. Another learned potential led DFT to a barrier over 0.1 eV lower in 2 of 27 (by 4 to 5%), and to such a deeper minimum in 1 of 28 (by 7% of its binding). Cells about twice as large moved 10 barriers by 0.05 eV on average (1.5% of their mean, but 45% of the smallest), and their binding energies by up to 7%, though the cases that depend most on the k-mesh weren't among them. In 4 cases VASP, on the same structures, differed by up to 0.02 eV in the barrier (at most 8%) and up to 0.13 eV in the binding energy (29% of that one)."], "members": [{"member": "0%", "note": "In r²SCAN+rVV10 the opening holds the atom 4.0 eV more tightly than the perfect sheet does, so getting away costs more than passing.", "r²SCAN+rVV10": 3.16, "HSE06+rVV10": 3.31, "rev-vdW-DF2": 3.02, "RPBE": 2.94}, {"member": "2%", "note": "In r²SCAN+rVV10 the opening holds the atom 3.9 eV more tightly than the perfect sheet does, so getting away costs more than passing.", "r²SCAN+rVV10": 2.89, "HSE06+rVV10": 2.97, "rev-vdW-DF2": 2.84, "RPBE": 2.93}, {"member": "4%", "note": "In r²SCAN+rVV10 the opening holds the atom 3.9 eV more tightly than the perfect sheet does, so getting away costs more than passing.", "r²SCAN+rVV10": 2.28, "HSE06+rVV10": 2.27, "rev-vdW-DF2": 2.29, "RPBE": 2.49}, {"member": "6%", "note": "In r²SCAN+rVV10 the opening holds the atom 3.8 eV more tightly than the perfect sheet does, so getting away costs more than passing.", "r²SCAN+rVV10": 1.53, "HSE06+rVV10": 1.51, "rev-vdW-DF2": 1.57, "RPBE": 1.78}], "agreement": {"margin": 0.1, "all methods": {"on_each_member's_sign": {"agree": 4, "disagree": 0}, "on_each_pair's_order": {"agree": 5, "disagree": 0, "too_close_to_tell": 1}}, "HSE06+rVV10 against r²SCAN+rVV10": {"on_each_member's_sign": {"agree": 4, "disagree": 0}, "on_each_pair's_order": {"agree": 6, "disagree": 0}, "mean_difference": 0.05, "mean_absolute_difference_as_percent_of_the_mean_size": 2.6, "mean_absolute_difference_in_changes_between_members_as_percent_of_their_mean_size": 10.9}, "rev-vdW-DF2 against r²SCAN+rVV10": {"on_each_member's_sign": {"agree": 4, "disagree": 0}, "on_each_pair's_order": {"agree": 6, "disagree": 0}, "mean_difference": -0.035, "mean_absolute_difference_as_percent_of_the_mean_size": 2.4, "mean_absolute_difference_in_changes_between_members_as_percent_of_their_mean_size": 10.9}, "RPBE against r²SCAN+rVV10": {"on_each_member's_sign": {"agree": 4, "disagree": 0}, "on_each_pair's_order": {"agree": 5, "disagree": 0, "too_close_to_tell": 1}, "mean_difference": 0.07, "mean_absolute_difference_as_percent_of_the_mean_size": 7.3, "mean_absolute_difference_in_changes_between_members_as_percent_of_their_mean_size": 28.7}}}, {"quantity": "the atom's binding energy in the deepest minimum that was found at the opening with the sheet's atoms in their places, from the free atom (positive where it binds), in eV", "methods_and_checks": ["Plane-wave PAW DFT in our DFT code, on a neutral, free-standing sheet. r²SCAN+rVV10 (in TaS₂ and NbS₂, rev-vdW-DF2) relaxed the minima and paths, which the learned potential PET-MAD-S 1.6 proposed, and the other functionals are single points at its structures. The barriers are unchecked, as we found no measured one for a metal's passage through a known opening. Against related measurements, mostly on supported sheets or bulk crystals, r²SCAN+rVV10 missed two of our marks. Taking a top under the free atom's energy plus 0.3 eV as passable, it gave 4 of 5 reported outcomes (3 of them inferred with DFT's help), but not the only one that was blocked, Au at bilayer silica. For K on graphene it gave a binding 46% (0.46 eV) stronger, and a height just over 7% lower, than those on graphite, against marks of 25% and 7%. It met our marks on 6 bond lengths in graphene's holes (1.2% off on average; 4 are EXAFS fits of N-doped carbon powders) and on adatoms' sites and magnetism (5 of 6 right, but not Co's site). The search can miss a lower path or minimum. A second one, with other random starts and twice the effort, moved 5 of 58 random cases' barriers by over 0.1 eV: one down by 0.4 eV (53%), and four up by 8 to 14%. Another learned potential led DFT to a barrier over 0.1 eV lower in 2 of 27 (by 4 to 5%), and to such a deeper minimum in 1 of 28 (by 7% of its binding). Cells about twice as large moved 10 barriers by 0.05 eV on average (1.5% of their mean, but 45% of the smallest), and their binding energies by up to 7%, though the cases that depend most on the k-mesh weren't among them. In 4 cases VASP, on the same structures, differed by up to 0.02 eV in the barrier (at most 8%) and up to 0.13 eV in the binding energy (29% of that one)."], "members": [{"member": "0%", "r²SCAN+rVV10": 4.15, "HSE06+rVV10": 4.09, "rev-vdW-DF2": 4.09, "RPBE": 3.78}, {"member": "2%", "r²SCAN+rVV10": 4.07, "HSE06+rVV10": 3.97, "rev-vdW-DF2": 4.11, "RPBE": 3.75}, {"member": "4%", "r²SCAN+rVV10": 4.01, "HSE06+rVV10": 3.86, "rev-vdW-DF2": 4.12, "RPBE": 3.73}, {"member": "6%", "r²SCAN+rVV10": 3.96, "HSE06+rVV10": 3.77, "rev-vdW-DF2": 4.11, "RPBE": 3.71}], "agreement": {"margin": 0.1, "all methods": {"on_each_member's_sign": {"agree": 4, "disagree": 0}, "on_each_pair's_order": {"agree": 0, "disagree": 0, "too_close_to_tell": 6}}, "HSE06+rVV10 against r²SCAN+rVV10": {"on_each_member's_sign": {"agree": 4, "disagree": 0}, "on_each_pair's_order": {"agree": 3, "disagree": 0, "too_close_to_tell": 3}, "mean_difference": -0.125, "mean_absolute_difference_as_percent_of_the_mean_size": 3.1, "mean_absolute_difference_in_changes_between_members_as_percent_of_their_mean_size": 69.8}, "rev-vdW-DF2 against r²SCAN+rVV10": {"on_each_member's_sign": {"agree": 4, "disagree": 0}, "on_each_pair's_order": {"agree": 0, "disagree": 0, "too_close_to_tell": 6}, "mean_difference": 0.06, "mean_absolute_difference_as_percent_of_the_mean_size": 2.2, "mean_absolute_difference_in_changes_between_members_as_percent_of_their_mean_size": 111.1}, "RPBE against r²SCAN+rVV10": {"on_each_member's_sign": {"agree": 4, "disagree": 0}, "on_each_pair's_order": {"agree": 0, "disagree": 0, "too_close_to_tell": 6}, "mean_difference": -0.305, "mean_absolute_difference_as_percent_of_the_mean_size": 7.5, "mean_absolute_difference_in_changes_between_members_as_percent_of_their_mean_size": 63.5}}}]}